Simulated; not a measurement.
{"formula": "KOH·4H2O", "space_group": "P2_1/c", "property": "refractive index and optical absorption", "method": {"name": "r²SCAN+rVV10 by independent particles, moved to HSE06's gap, without excitons, local fields, phonons or spin–orbit coupling", "program": "dft", "known_error": "In our tests on 54 crystals with direct gaps over 1.2 eV, it missed the refractive index measured below the gap by 3% on average, while Abbe numbers were about a quarter too high, and absorption near the edge was often only half the measured."}, "notes": ["Local fields would lower the index and the absorption most for light polarised perpendicular to its layers. In our tests on four layered semiconductors, that index less the one within the layers was 0.2 to 0.6 too high, so a large birefringence may be half the real one, and a small one many times too small or of the wrong sign.", "The onsets share the error of HSE06's gap. In our tests on 19 crystals other than halides to which it gave over 6 eV, HSE06 missed the measured gap, mostly an edge of absorption, by 0.65 eV on average, and was usually too narrow.", "The remaining notes are on the crystal's structure and ground state.", "The gap in r²SCAN+rVV10 is typically 20 to 30% too narrow, by our tests."], "values": {"refractive_index_at_long_wavelengths": 1.45, "electronic_permittivity": 2.11, "refractive_index_at_589_nm": 1.46, "refractive_index_at_589_nm_by_polarisation": {"at 33° from a": 1.45, "at 42° from c": 1.47, "along b": 1.47}, "birefringence_at_long_wavelengths": 0.025, "birefringence_at_589_nm": 0.026, "abbe_number": 79, "onset_of_direct_absorption_at_1_per_μm_eV": 6.87, "onset_above_band_gap_eV": 0.21, "onset_of_direct_absorption_at_10_per_μm_eV": 7.77, "direct_absorption_at_589_nm_per_μm": 0, "efficiency_of_an_ideal_solar_cell_0.5_μm_thick_by_direct_absorption_percent": 0.0}, "structure": {"cell": {"a": 6.83, "b": 10.943, "c": 7.088, "beta": 98.21}, "sites": [["K", "4e", 0.0836, 0.1566, 0.1485], ["O", "4e", 0.0506, 0.0775, 0.7773], ["O", "4e", 0.1575, 0.6633, 0.0562], ["O", "4e", 0.3415, 0.1836, 0.4778], ["O", "4e", 0.3735, 0.6353, 0.5143], ["O", "4e", 0.4301, -0.0008, 0.717], ["H", "4e", 0.0298, 0.6027, 0.8426], ["H", "4e", 0.1789, 0.0552, 0.7431], ["H", "4e", 0.2393, 0.7364, 0.0458], ["H", "4e", 0.2535, 0.5998, 0.1094], ["H", "4e", 0.3849, 0.12, 0.5757], ["H", "4e", 0.4471, 0.2451, 0.4866], ["H", "4e", 0.3928, 0.5871, 0.3983], ["H", "4e", 0.4388, 0.585, 0.6239], ["H", "4e", 0.4767, 0.0483, 0.344]], "relaxed_in": "r²SCAN+rVV10", "starting_structure": "a measured one from the Crystallography Open Database"}, "ground_state": {"method": "r²SCAN+rVV10", "program": "dft", "energy_above_hull_meV_per_atom": 0, "magnetic_order": "none"}, "notes_on_the_results": {"notes": ["Every transition is moved up by 1.29 eV, which makes the least direct gap 6.73 eV, as in HSE06. The band gap in HSE06 is 6.67 eV, and without phonons nothing is absorbed between the two.", "The transition across r²SCAN+rVV10's least direct gap, at Γ, is weak: its Kane energy 2|p|²/m is 0.52 eV, as a mean over polarisations. That is summed over the 2 transitions within about 0.03 eV of the lowest. The first transition at that point whose mean Kane energy is 1 eV or more lies 0.80 eV higher.", "Some polarisation reaches 1 per μm at 6.77 eV, and at 7.29 eV all of them do, a spread of 0.52 eV. The first polarisation lies at 23° from c and the last at 24° from a, 80° apart.", "Up to 14 eV, the mean ε₂, smoothed, has a peak of 1.4 at 11.4 eV.", "The remaining notes are on the crystal's structure and ground state.", "Its volume ends 6% smaller than in the measured structure from which it began. The calculation leaves out thermal and zero-point expansion."]}, "run_times": {"this_property": ["HSE06 single point with band energies (60 atoms, 12 k-points, bands at 6 k-points): 35 s on 16 vCPUs (AMD EPYC).", "r²SCAN+rVV10 single point with independent-particle optics, 2 runs (60 atoms, 36 k-points): 23 s (1 k-point for the optics, 93 empty bands) and 4.0 min (135 empty bands) on 16 vCPUs (AMD EPYC).", "Together these used 79 vCPU-minutes."]}}